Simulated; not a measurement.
{"molecule": "TiCl3(OPh)", "what": "The cross section and rate for the ionisation of trichloro(phenoxo)titanium by electrons, with its polarisability, in the gas", "formula": "C6H5Cl3OTi", "ligands": {"OPh": "phenoxo"}, "about": "Each species is calculated as one molecule in vacuum, in its lowest form found. Molecules are chosen to fill series, and some have never been made.", "series": ["The ions of MCl3(OPh), in the gas", "The ions of TiCl3X, in the gas"], "method": {"structure": "The lowest form found of the neutral, a singlet, from starts that the learned potential OrbMol-v2 proposed. It was relaxed in ωB97X-D3(BJ), in PySCF.", "cross_section": "The binary-encounter-Bethe (BEB) model of Kim and Rudd (Phys. Rev. A 50, 3954), a formula with no fitted constant, on the binding and kinetic energies of Hartree–Fock orbitals from PySCF 2.15.1. Those are in def2-TZVP. The level with the largest share (98%) of the orbital that ωB97X-D3(BJ)'s ion lacks is moved to ωB97M-V's vertical ionisation energy, as is any that lies above that, and the others keep Hartree–Fock's energies, which are often too deep. The rates depend strongly on those levels, so they're rougher than the peak. It's the total over all the ions that a collision gives, but leaves out excitation followed by autoionisation. Orbitals of like energies are listed together. Atoms beyond Ne have that basis uncontracted, and SBKJC core potentials, after Huo and Kim (Chem. Phys. Lett. 319, 576). Ionisation from those cores is left out.", "on_G₀W₀'s_levels": "The same sum, on ωB97X-D3(BJ)'s orbitals in that basis, with their binding energies from PySCF's G₀W₀ (density-fitted, by analytic continuation), and with no level moved. Each estimates a band of the photoelectron spectrum, without spin–orbit coupling, though beyond about 20 eV a real band often breaks up into satellites. Levels that DFT puts deeper than 40 eV only keep DFT's energies, and are marked so. A level's make-up is Löwdin's, in the free atoms' orbitals.", "dipole_and_polarisability": "ωB97M-V without its VV10 term, in PySCF, with all electrons in x2c-TZVPPall and diffuse functions. The polarisability is the electronic part alone, from the dipole in small static fields."}, "checks_against_measurements": ["On 1 measured peak cross section of a transition metal's compound, BEB on Hartree–Fock's levels is off by 0.30 Å² (2.0%), but that is too few to judge. BEB on G₀W₀'s levels is off by 9.7%.", "The rates, and the cross sections away from the peak, aren't checked.", "On 23 measured first photoelectron bands of transition metals' compounds (mostly closed shells), G₀W₀ is off by a mean of 0.25 eV (2.6%) and at most 0.7 eV, which passes the limit of 5% that was set beforehand. Their deeper levels aren't checked.", "On 16 measured polarisabilities (of hydrides, halides, three metallocenes and OsO4), ωB97M-V is off by a mean of 0.31 Å³ (3.6%), which passes the limit of 6% that was set beforehand, as do its trends. It had no case like this one, so this counts as unchecked."], "vertical_ionisation_energy_eV": {"ωB97M-V": 9.04, "PBE0-D3(BJ)": 8.96, "r²SCAN-D4": 8.86, "B2GP-PLYP-D3(BJ)": 9.12}, "Hartree–Fock_orbitals_[binding_eV,kinetic_eV,electrons]": [[9.2, 33.7, 2, "moved to the ionisation energy"], [9.7, 28.0, 2], [12.5, 24.2, 2], [12.7, 29.6, 2], [12.8, 25.8, 2], [13.6, 22.6, 2], [13.8, 26.8, 6], [13.9, 33.8, 2], [14.5, 32.8, 4], [14.6, 38.5, 2], [14.9, 25.6, 2], [15.4, 51.6, 2], [16.5, 32.3, 2], [17.0, 36.0, 2], [17.2, 48.7, 2], [18.3, 42.6, 2], [18.7, 37.1, 2], [20.2, 42.4, 2], [22.9, 47.9, 2], [23.3, 39.2, 2], [27.7, 47.5, 2], [28.2, 42.3, 2], [29.6, 16.1, 6], [31.6, 41.4, 2], [38.0, 73.0, 2], [54.9, 66.4, 6], [85.3, 37.7, 2], [306.6, 435.9, 12], [561.1, 794.3, 2]], "BEB_cross_section_Å²": {"10 eV": 0.196, "12 eV": 0.843, "15 eV": 2.78, "20 eV": 8.1, "30 eV": 15.9, "50 eV": 22.7, "70 eV": 24.3, "100 eV": 23.9, "200 eV": 19.2, "500 eV": 11.3, "1000 eV": 6.89}, "its_peak": {"eV": 77, "Å²": 24.4}, "BEB_rate_coefficient_for_Maxwellian_electrons_m³_per_s": {"kT = 2 eV": {"value": 5.2e-16, "with_the_methods'_highest_and_lowest_ionisation_energies": [5e-16, 5.4e-16]}, "kT = 3 eV": {"value": 4.3e-15, "with_the_methods'_highest_and_lowest_ionisation_energies": [4.2e-15, 4.4e-15]}, "kT = 5 eV": {"value": 2.9e-14, "with_the_methods'_highest_and_lowest_ionisation_energies": [2.9e-14, 2.9e-14]}, "kT = 10 eV": {"value": 1.6e-13, "with_the_methods'_highest_and_lowest_ionisation_energies": [1.6e-13, 1.6e-13]}}, "on_G₀W₀'s_levels": {"G₀W₀_levels_[binding_eV,kinetic_eV,electrons,make-up]": [[9.2, 38.1, 2, "81% C 2p"], [9.8, 30.1, 2, "98% C 2p"], [11.5, 24.5, 2, "100% Cl 3p"], [11.5, 34.4, 2, "73% Cl 3p"], [11.8, 26.1, 2, "88% Cl 3p"], [12.4, 33.1, 2, "50% Cl 3p, 26% C 2p"], [12.5, 24.5, 4, "86% Cl 3p"], [12.7, 29.9, 2, "55% Cl 3p, 23% C 2p"], [12.8, 33.8, 2, "52% Cl 3p, 25% C 2p"], [12.9, 35.1, 2, "40% C 2p, 37% Cl 3p"], [13.1, 36.2, 2, "68% Cl 3p"], [13.3, 39.4, 2, "62% C 2p, 23% H 1s"], [13.5, 26.7, 2, "85% Cl 3p"], [13.5, 51.7, 2, "38% O 2p, 27% C 2p"], [14.9, 46.0, 2, "53% O 2p, 35% C 2p"], [15.1, 33.1, 2, "71% C 2p, 25% H 1s"], [15.5, 36.9, 2, "59% C 2p, 27% H 1s"], [16.2, 42.4, 2, "74% C 2p"], [16.9, 41.3, 2, "40% C 2p, 27% H 1s"], [18.1, 41.2, 2, "46% C 2p, 23% O 2p"], [20.0, 49.4, 2, "39% C 2p, 25% C 2s"], [20.4, 39.8, 2, "52% C 2p, 29% C 2s"], [23.7, 49.1, 2, "53% C 2s, 27% C 2p"], [24.1, 43.2, 2, "59% C 2s, 28% C 2p"], [24.5, 16.3, 6, "91% Cl 3s"], [26.7, 42.3, 2, "65% C 2s, 22% C 2p"], [31.8, 73.1, 2, "62% O 2s"], [46.9, 65.1, 6, "97% Ti 3p", "DFT's"], [72.1, 37.1, 2, "97% Ti 3s", "DFT's"], [280.6, 435.4, 12, "99% C 1s", "DFT's"], [524.7, 793.7, 2, "100% O 1s", "DFT's"]], "BEB_cross_section_Å²": {"10 eV": 0.147, "12 eV": 0.859, "15 eV": 4.09, "20 eV": 10.5, "30 eV": 19.5, "50 eV": 26.7, "70 eV": 28.3, "100 eV": 27.5, "200 eV": 21.8, "500 eV": 12.8, "1000 eV": 7.75}, "its_peak": {"eV": 74, "Å²": 28.3}, "BEB_rate_coefficient_for_Maxwellian_electrons_m³_per_s": {"kT = 2 eV": 6.4e-16, "kT = 3 eV": 5.5e-15, "kT = 5 eV": 3.7e-14, "kT = 10 eV": 2e-13}, "agreement": "Its first level, at 9.19 eV, is 2% above ωB97M-V's vertical ionisation energy. Its peak is 16% above that on Hartree–Fock's levels, and its rate at kT = 3 eV is 29% above theirs."}, "in_ωB97M-V": {"dipole_moment_D": 3.28, "mean_polarisability_Å³": 24.0}, "atoms_in_ωB97X-D3(BJ)_Å": "Ti 0.000 0.000 0.000; Cl 1.097 0.789 1.710; Cl -1.695 -1.194 0.671; Cl -0.684 1.631 -1.274; C 2.717 -2.616 -1.481; C 3.542 -3.203 -2.441; C 3.513 -2.759 -3.766; C 2.657 -1.719 -4.134; C 1.825 -1.121 -3.187; C 1.869 -1.579 -1.869; O 1.059 -0.998 -0.933; H 2.722 -2.947 -0.440; H 4.213 -4.016 -2.150; H 4.161 -3.225 -4.513; H 2.633 -1.367 -5.169; H 1.147 -0.306 -3.451", "run_times": ["ωB97X-D3(BJ) relaxations of a neutral species, with its vibrations, and its single points in four functionals and with spin–orbit coupling, and its ions at that structure, its Hartree–Fock orbitals and its dipole in small fields, in PySCF (16 atoms): 1,234 s on 16 vCPUs (Intel Xeon).", "ωB97X-D3(BJ) single points of a neutral and its cation, with the neutral's Hartree–Fock orbitals and G0W0 levels, in PySCF (16 atoms): 421 s on 16 vCPUs (AMD EPYC)."]}